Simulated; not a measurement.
{"formula": "Ti2TaB6", "space_group": "P6/mmm", "property": "Bader charges", "method": {"name": "r²SCAN, with Bader's analysis of the density", "program": "our DFT code", "known_error": "In our tests on over 100 crystals, our DFT code's and VASP's mean charges of an element differed by 0.01 e in the median, and by about 0.3 e at most, in perchlorates, where our DFT code's match a calculation with all the electrons."}, "notes": ["A Bader charge is not an oxidation state: in a salt it's usually smaller, and in an alloy it also counts how the atoms share the space.", "Our own script averages the atoms' charges, and gives any maximum of the density on a bond between two like atoms of a non-metal or metalloid to those atoms.", "Electrons between the atoms, as in an electride, count as an atom's unless the density has a maximum there.", "The values leave out spin–orbit coupling."], "values": {"mean_charges_e": {"Ti": 1.52, "Ta": 1.55, "B": -0.76}, "mean_basin_volumes_Å3": {"Ti": 8.3, "Ta": 11.4, "B": 8.4}}, "structure": {"cell": {"a": 5.281, "c": 3.247}, "sites": [["Ti", "2c", "1/3", "2/3", 0], ["Ta", "1a", 0, 0, 0], ["B", "6k", 0.3356, 0, 0.5]], "relaxed_in": "r²SCAN", "starting_structure": "a calculated one from the Alexandria database"}, "ground_state": {"method": "r²SCAN", "program": "our DFT code", "energy_above_hull_meV_per_atom": 0, "magnetic_order": "none"}, "run_times": {"this_property": ["Our DFT code, r²SCAN single point with Bader charges (9 atoms, 1,500 k-points): 16 s on 4 vCPUs (AMD EPYC)."]}}